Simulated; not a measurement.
{"formula": "CeTi2O5", "space_group": "P-1", "property": "relaxed structure and formation energy", "method": {"name": "r²SCAN+U (U = 1 eV on Ce and 1.4 eV on Ti)", "program": "dft", "known_error": "On oxides and halides of Ce and uranium in our tests, it missed measured formation enthalpies by 0.04 eV per atom on average."}, "notes": ["A learned potential took the relaxation's first steps, and DFT finished it. No distortion of lower symmetry was looked for, except any that an order of spins or orbitals brings, so the crystal may be unstable against one.", "The hull is built from a list of measured and predicted phases of these elements, in the same method. Most of those were relaxed by a learned potential and then loosely by DFT, which in a few left the potential's cell as it was.", "The energies of the metals with a U, and of O₂, F₂ and Cl₂, each have a shift that is fitted to measured formation enthalpies.", "A label such as Ti1 counts that element's sites, in the structure's order.", "The formation energy is relative to Ce's fitted energy, Ti's fitted energy and O₂'s fitted energy.", "Our list of phases has no other structure of this formula, so none was compared.", "Its gap is called direct or indirect in the zone of the magnetic cell, which is twice as large as the crystal's primitive cell and folds its bands.", "In our tests on oxides, the gap in r²SCAN with a U missed measured ones by 0.5 eV on average, and was about as often too wide as too narrow.", "r²SCAN+U can choose the wrong magnetic order, or give one to a crystal that really has none.", "With a U, an order of the d orbitals can distort a crystal far more than it really does."], "caution": "Some of these results are doubtful; see the notes after them.", "values": {"formation_energy_eV_per_atom": -3.423, "energy_above_hull_meV_per_atom": 65, "band_gap_eV": 0.42, "gap_is_direct": true, "least_direct_gap_eV": 0.42, "density_g_per_cm3": 4.81, "volume_Å3_per_atom": 13.62, "magnetic_order": "antiferromagnetic", "kind_of_order_is_decided_in_this_method": false, "net_moment_μB_per_formula_unit": 0.0, "dimensions_of_bonding": 3, "is_polar": false, "nearest_neighbours_Å": {"Ti–O": 1.74, "Ce–O": 2.43}, "neighbours": {"Ce": "8 O at 2.43 to 2.73 Å", "Ti1": "5 O at 1.74 to 2.05 Å [TiO₅ square pyramid]", "Ti2": "5 O at 1.82 to 2.08 Å [TiO₅ square pyramid]", "O1": "3 Ti (2 at 2.03 and 1 at 2.07 Å) and 1 Ce at 2.44 Å", "O2": "3 Ti (2 at 1.98 and 1 at 2.05 Å) and 1 Ce at 2.73 Å", "O3 and O5": "1 Ti at 1.74 to 1.82 Å and 2 Ce at 2.43 to 2.61 Å", "O4": "2 Ti at 1.87 and 2.08 Å (136° apart) and 2 Ce at 2.46 Å"}, "shortest_distances_of_other_pairs_Å": {"Ti–Ti": 3.08, "Ce–Ti": 3.47, "Ce–Ce": 3.7}, "lowest_mixture_of_other_formulas": [{"formula": "Ce3Ti4O12", "space_group": "Pnma", "share_of_atoms": 0.792, "formation_energy_eV_per_atom": -3.579, "structure_is_by_analogy": true}, {"formula": "Ti2O3", "space_group": "Immm", "share_of_atoms": 0.208, "formation_energy_eV_per_atom": -3.146, "structure_is_from": "OQMD"}], "energy_above_that_mixture_meV_per_atom": 65}, "structure": {"cell": {"a": 3.699, "b": 5.017, "c": 11.742, "alpha": 89.68, "beta": 89.93, "gamma": 89.96}, "sites": [["Ce", "2i", 0.2489, 0.3534, 0.2573], ["Ti", "2i", 0.2503, 0.1101, 0.9043], ["Ti", "2i", 0.253, 0.1177, 0.5927], ["O", "2i", 0.2474, 0.0469, 0.4192], ["O", "2i", 0.2497, 0.0195, 0.0745], ["O", "2i", 0.2502, 0.4505, 0.876], ["O", "2i", 0.2507, 0.9669, 0.7577], ["O", "2i", 0.2523, 0.4675, 0.6331]], "relaxed_in": "r²SCAN+U (U = 1 eV on Ce and 1.4 eV on Ti)", "before_relaxation": {"source": "a calculated one, made by putting other elements into a structure from the Materials Project or the Crystallography Open Database and relaxing it with the learned potential PET-OMat", "space_group": "Pmmn", "origin_choice": 2, "cell": {"a": 3.68, "b": 11.844, "c": 5.036}, "sites": [["Ce", "2a", 0.25, 0.25, 0.1239], ["Ti", "4e", 0.25, 0.594, 0.4173], ["O", "2b", 0.25, 0.75, 0.5723], ["O", "4e", 0.25, 0.0794, 0.4359], ["O", "4e", 0.25, 0.6314, 0.0757]]}}, "notes_on_the_results": {"notes": ["As its structure relaxed, its spins took another pattern, or gathered on other atoms, than in any order that was first compared. In most such crystals with a gap, another of our runs found a state with parallel spins that lay nearly as low, or lower. So its lead over parallel spins may not measure their coupling, and the kind of order isn't decided.", "The crystal's structure is within 0.1 Å of space group P2_1/m.", "The crystal's relaxation began in space group Pmmn with 16 atoms in the primitive cell, and didn't keep that symmetry.", "Through its 8 O, Ce shares faces with 2 Ce, edges with 4 Ti, and corners with 6 Ti. Through its 5 O, each Ti shares edges with 2 Ce and 2 Ti, and corners with 3 Ce and 3 Ti (Ti–O–Ti 131 to 139°).", "Against the structure on which the magnetic orders were first compared, the lowest one's relaxation strains the crystal by up to 1.5% and shifts atoms by up to 0.09 Å.", "Occupations of the f and d shells' natural orbitals, out of 1 for each spin, with U = 1 eV on Ce and 1.4 eV on Ti: Ce, majority 0.99, 0.03 × 2, 0.02, 0.01 × 3 and minority 0.02 × 3, 0.01 × 4; Ti2, majority 0.91, 0.23, 0.19, 0.17, 0.14 and minority 0.20, 0.18, 0.15, 0.13, 0.07; Ti1, majority 0.29, 0.25, 0.22 × 2, 0.19 and minority 0.28, 0.25, 0.22, 0.21, 0.14.", "The electrons with a U may settle in several states, and this is the lowest that a search found in this cell. The orbitals with a U have less symmetry than the starting structure, and the atoms were free to follow. The moment on Ce is the spin alone, without the orbital moment, which opposes the spin and is usually larger."]}, "run_times": {"relaxation_and_ground_state": ["The learned potential PET-MAD, first guess at the structure, which DFT may not use (16 atoms): 13 s on 4 vCPUs (Intel Xeon).", "r²SCAN+U single point, 8 runs (16 atoms): from 31 s (48 k-points, spin-polarised) to 11 min (36 k-points, spin-polarised) on 4 vCPUs, summing to 19 min.", "r²SCAN+U single point, 65 runs: from 11 s (32 atoms, 12 k-points, spin-polarised, light settings) to 3.1 min (32 atoms, 240 k-points, spin-polarised) on 16 vCPUs, summing to 46 min.", "r²SCAN+U single point (32 atoms, 240 k-points, spin-polarised): 38 min on 32 vCPUs (AMD EPYC).", "r²SCAN+U search for the lowest filling of the orbitals, 4 runs (spin-polarised, light settings): from 71 s (16 atoms, 18 k-points) to 14 min (32 atoms, 8 k-points) on 4 vCPUs (Intel Xeon), summing to 25 min.", "r²SCAN+U relaxation, 14 runs (spin-polarised): from 1.8 min (16 atoms, 378 k-points, 3 steps) to 32 min (32 atoms, 240 k-points, 2 steps) on 16 vCPUs, summing to 1.9 h.", "r²SCAN+U relaxation (32 atoms, 100 k-points, spin-polarised, 4 steps): 22 min on 32 vCPUs (AMD EPYC).", "r²SCAN+U relaxation, with its SCF unconverged, 2 runs (32 atoms, 100 k-points, spin-polarised): 3.4 min and 44 min (19 steps) on 16 vCPUs.", "r²SCAN+U relaxation, unconverged (32 atoms, 100 k-points, spin-polarised, 30 steps): 2.3 h on 32 vCPUs (AMD EPYC).", "r²SCAN+U single point, with its SCF unconverged (32 atoms, 240 k-points, spin-polarised): 15 min on 16 vCPUs (Intel Xeon).", "r²SCAN+U single point with band energies, 2 runs (32 atoms, 240 k-points, spin-polarised): 1.9 min (bands at 29 k-points) and 3.0 min (bands at 176 k-points) on 16 vCPUs (AMD EPYC).", "Together these used 171 vCPU-hours."]}}